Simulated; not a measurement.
{"formula": "C11H9Cl2NO2", "space_group": "P-1", "property": "refractive index and optical absorption", "method": {"name": "r²SCAN+rVV10 by independent particles, moved to HSE06's gap, without excitons, local fields, phonons or spin–orbit coupling", "program": "dft", "known_error": "In our tests on three crystals of molecules or rare-gas atoms the refractive index was 6 to 9% too high, partly because their relaxed cells are denser than the measured ones."}, "notes": ["Local fields, which are strong in a molecule or a molecular ion, would lower the index most along its bonds, and can halve the birefringence, though they hardly changed a carbonate's.", "The onsets rest on HSE06's gap, which is too narrow in such crystals, and leave out excitons, which lower a real edge and so take back much of that error, or reverse it. In our two tests, that gap lay 0.3 and 0.4 eV above the measured edge of absorption.", "Coordinates of k are in the reciprocal axes of the conventional cell.", "The remaining notes are on the crystal's structure and ground state.", "In a crystal of molecules, the gap in r²SCAN+rVV10 was typically 35 to 45% narrower than by G₀W₀ in our tests."], "values": {"refractive_index_at_long_wavelengths": 1.8, "electronic_permittivity": 3.26, "refractive_index_at_589_nm": 1.87, "refractive_index_at_589_nm_by_polarisation": {"at 29° from b": 1.53, "at 37° from c": 1.87, "at 41° from a": 2.15}, "birefringence_at_long_wavelengths": 0.507, "birefringence_at_589_nm": 0.611, "abbe_number": 16, "onset_of_direct_absorption_at_1_per_μm_eV": 3.85, "onset_above_band_gap_eV": 0.0, "onset_of_direct_absorption_at_10_per_μm_eV": 3.89, "direct_absorption_at_589_nm_per_μm": 0, "efficiency_of_an_ideal_solar_cell_0.5_μm_thick_by_direct_absorption_percent": 0.2}, "structure": {"cell": {"a": 6.4, "b": 7.38, "c": 11.879, "alpha": 95.75, "beta": 100.51, "gamma": 102.67}, "sites": [["C", "2i", 0.0183, 0.3638, 0.3118], ["C", "2i", 0.0267, 0.7234, 0.5927], ["C", "2i", 0.108, 0.2568, 0.9438], ["C", "2i", 0.1412, 0.0675, 0.9134], ["C", "2i", 0.1559, 0.6576, 0.7832], ["C", "2i", 0.2158, 0.2186, 0.8422], ["C", "2i", 0.2342, 0.8291, 0.5916], ["C", "2i", 0.2376, 0.4692, 0.3096], ["C", "2i", 0.3639, 0.7616, 0.7841], ["C", "2i", 0.4, 0.8475, 0.6882], ["C", "2i", 0.4521, 0.2992, 0.8625], ["H", "2i", 0.0005, 0.9564, 0.8707], ["H", "2i", 0.0551, 0.7204, 0.0788], ["H", "2i", 0.1253, 0.5934, 0.8585], ["H", "2i", 0.1227, 0.2134, 0.7557], ["H", "2i", 0.2146, 0.3477, 0.019], ["H", "2i", 0.2647, 0.897, 0.5176], ["H", "2i", 0.2699, 0.023, 0.968], ["H", "2i", 0.3695, 0.4841, 0.3847], ["H", "2i", 0.4941, 0.7778, 0.8594], ["O", "2i", 0.4152, 0.6937, 0.0499], ["O", "2i", 0.4961, 0.6296, 0.2345], ["N", "2i", 0.2727, 0.5395, 0.2185], ["Cl", "2i", 0.1766, 0.2973, 0.53], ["Cl", "2i", 0.3418, 0.015, 0.31]], "relaxed_in": "r²SCAN+rVV10", "starting_structure": "a measured one from the Crystallography Open Database"}, "ground_state": {"method": "r²SCAN+rVV10", "program": "dft", "energy_above_hull_meV_per_atom": 382, "magnetic_order": "none"}, "notes_on_the_results": {"notes": ["Every transition is moved up by 0.79 eV, which makes the least direct gap 3.85 eV, as in HSE06. That is also its band gap.", "The transition across r²SCAN+rVV10's least direct gap, at the zone-boundary point k = (0, 0.5, 0), is allowed: its Kane energy 2|p|²/m is 1.66 eV, as a mean over polarisations.", "Some polarisation reaches 1 per μm at 3.85 eV, and at 5.04 eV all of them do, a spread of 1.19 eV. The first polarisation lies at 39° from a and the last at 22° from b, 64° apart.", "Up to 11 eV, the mean ε₂, smoothed by 0.1 eV, has 5 peaks, of which the lowest in energy and the most prominent are 4.9 at 4.2 eV, 2.0 at 5.3 eV, 3.2 at 5.8 eV and 2.1 at 7.3 eV."]}, "run_times": {"this_property": ["HSE06 single point with band energies (50 atoms, 12 k-points, bands at 6 k-points): 24 s on 16 vCPUs (AMD EPYC).", "r²SCAN+rVV10 single point with independent-particle optics (50 atoms, 40 k-points, 20-point k-mesh for the optics, 210 bands, k·p interpolation between the k-points): 70 s on 16 vCPUs (Intel Xeon).", "r²SCAN+rVV10 single point with independent-particle optics (50 atoms, 40 k-points, 1 k-point for the optics, 72 empty bands): 35 s on 16 vCPUs (AMD EPYC).", "Together these used 34 vCPU-minutes."]}}